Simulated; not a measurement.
{"formula": "AuSi", "space_group": "C2/m", "property": "band gap", "method": {"name": "HSE06, without phonons or spin–orbit coupling, but for the values that name the coupling", "program": "dft", "known_error": "In our tests HSE06 closed several narrow gaps, of up to 0.3 eV, and an optical one of 0.75 eV. A zero can also be false where the real crystal has a lower symmetry."}, "structure": {"cell": {"a": 7.151, "b": 4.702, "c": 4.847, "beta": 112.48}, "sites": [["Au", "4i", 0.2356, 0, 0.3294], ["Si", "4i", 0.3202, 0, 0.885]], "relaxed_in": "r²SCAN", "starting_structure": "a calculated one from the Alexandria database"}, "values": {"band_gap_eV": 0.0, "band_gap_with_spin_orbit_eV": 0.0}, "ground_state": {"method": "r²SCAN", "program": "dft", "energy_above_hull_meV_per_atom": 0, "band_gap_eV": 0.0, "band_gap_with_spin_orbit_eV": 0.0, "magnetic_order": "none"}, "notes_on_the_results": {"notes": ["When HSE06 is made self-consistent with spin–orbit coupling, there is still no gap."]}, "run_times": {"this_property": ["HSE06 single point with band energies (4 atoms, 200 k-points, bands at 5 k-points): 13 s on 16 vCPUs (AMD EPYC).", "r²SCAN+SOC single point with band energies (4 atoms, 384 k-points, with a search for the band edges over many further k-points): 9 s on 16 vCPUs (AMD EPYC).", "HSE06+SOC single point with band energies (4 atoms, 200 k-points, bands at 2 k-points): 51 s on 16 vCPUs (AMD EPYC).", "Together these used 19 vCPU-minutes."]}}